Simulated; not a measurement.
{"formula": "HfTiSb", "space_group": "P4/nmm", "property": "magnetic ground state among collinear orders", "method": {"name": "r²SCAN", "program": "dft", "known_error": "On metals with no moment on V to Ni or in an f shell in our tests, it told rightly whether a magnet has a net moment or is an antiferromagnet in 4 of 7, gave moments to 7 of 18 that have no magnetic order, and made weak magnets' moments several times too large. Its competing phases and elements may have used any of our builds. Put on one zero, their energies agreed within 0.13 meV per atom in nine of ten, but about one magnetic run in fifty ended in another state."}, "notes": ["The values leave out spin–orbit coupling."], "caution": "Some of these results are doubtful; see the notes after them.", "structure": {"origin_choice": 2, "cell": {"a": 3.916, "c": 7.859}, "sites": [["Hf", "2c", 0.25, 0.25, 0.3703], ["Ti", "2a", 0.75, 0.25, 0], ["Sb", "2c", 0.25, 0.25, 0.7439]], "relaxed_in": "r²SCAN", "starting_structure": "a calculated one from the Alexandria database"}, "values": {"magnetic_order": "none", "kind_of_order_is_decided_in_this_method": true, "net_moment_μB_per_formula_unit": 0.0, "list_of_orders": [{"order": "parallel spins", "energy_meV_per_magnetic_atom": -1.0}, {"order": "no moments", "energy_meV_per_magnetic_atom": 0}]}, "ground_state": {"method": "r²SCAN", "program": "dft", "energy_above_hull_meV_per_atom": 0}, "notes_on_the_results": {"notes": ["By their coarse meshes of k-points, the list's energies can be several meV off.", "This is the lowest state found from eight collinear starts. The list's distances and energies, per Ti, are from rougher runs with fewer k-points, on the structure relaxed from parallel spins. The differences below zero are too small for those runs to tell, and the lowest had no final run."]}}